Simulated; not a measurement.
{"formula": "Ni2TiAl", "space_group": "Fm-3m", "property": "relaxed structure and ground state", "method": {"name": "PBE", "program": "VASP 6.6.1", "in_general": "The crystal is relaxed with density functional theory in VASP, a plane-wave PAW code, using PBE, a GGA functional, with spin. DFT starts from a learned potential's guess (PET-MAD or PET-OMat) where that lies near the starting structure, and from the starting structure too where the guess goes far. A few collinear magnetic orders are tried wherever a moment survives, and the relaxation keeps the starting symmetry unless such an order lowers it. All this is at 0 K, for perfectly ordered crystals, without zero-point energy, spin–orbit coupling, a Hubbard U or long-range dispersion forces. VASP gives the energies, forces and stresses, and our own optimiser moves the atoms and the cell, with the stress corrected for the finite cutoff."}, "structure": {"cell": {"a": 5.9}, "sites": [["Ni", "8c", 0.25, 0.25, 0.25], ["Ti", "4a", 0, 0, 0], ["Al", "4b", 0.5, 0.5, 0.5]], "relaxed_in": "PBE", "starting_structure": "a calculated one from the Materials Project", "before_relaxation": {"space_group": "Fm-3m", "cell": {"a": 5.845}, "sites": [["Ni", "8c", 0.25, 0.25, 0.25], ["Ti", "4a", 0, 0, 0], ["Al", "4b", 0.5, 0.5, 0.5]]}}, "values": {"volume_Å3_per_atom": 12.83, "density_g_per_cm3": 6.22, "formation_energy_eV_per_atom": -0.627, "band_gap_eV": 0.0, "magnetic_order": "none"}, "notes_on_the_results": {"notes": ["Relaxed Ni₂TiAl: space group Fm-3m, 4 atoms in the primitive cell, 12.83 Å³ per atom, 6.22 g/cm³", "Neighbours: Ni has 4 Ti at 2.55 Å, 4 Al at 2.55 Å and 6 Ni at 2.95 Å. Ti has 8 Ni at 2.55 Å and 6 Al at 2.95 Å. Al has 8 Ni at 2.55 Å and 6 Ti at 2.95 Å.", "Formation energy: −0.627 eV per atom, from ferromagnetic fcc Ni (space group Fm-3m), hcp Ti (space group P6_3/mmc) and fcc Al (space group Fm-3m).", "Magnetism: no moments. No lower state came from starting with parallel or opposed spins.", "Band gap (PBE): none, so it is a metal. The density of states at the Fermi level, averaged over about 0.1 eV, is 0.91 per eV per atom."]}, "run_times": {"this_calculation": ["VASP, PBE single point, 9 runs (light settings): from 12 s (4 atoms, 432 k-points) to 98 s (8 atoms, 216 k-points, spin-polarised) on 16 vCPUs, summing to 5.3 min.", "The learned potential PET-OMat, finite-difference Hessian to precondition DFT's relaxation, 2 runs (4 atoms): 9 to 13 s each on 4 vCPUs (Intel Xeon).", "VASP, PBE relaxation, 2 runs (4 atoms, 2 steps): 23 s (7×7×7 k-mesh) and 41 s (13×13×13 k-mesh) on 16 vCPUs (AMD EPYC).", "VASP, PBE single point with band energies (4 atoms, 1,024 k-points, bands at 96 k-points): 25 s on 16 vCPUs (AMD EPYC).", "Together these used 1.8 vCPU-hours."]}}